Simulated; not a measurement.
{"material": "amorphous SiO₂/largely crystalline HfO₂ with an oxide layer of 50% Ba and 50% Th", "family": "dipole layers between amorphous silica and largely crystalline hafnia", "design": {"dopant": "Ba", "codopant": "Th", "share": 50}, "added_cations_1e14_per_cm2": {"Ba": 3.63, "Th": 3.63}, "method": "Learned potentials made this structure. NEP89 quenched the two films, and PET-MAD relaxed them, and then, with every mass set to 25 u, melted the middle of the stack at 5000 K, held it at 3200 K for 4.5 ps, cooled it to 1400 K in 9 ps and then to 100 K, and relaxed it. r²SCAN at 500 eV (PAW, Γ point, dipole correction) then relaxed it for up to 12 steps, towards 0.12 eV/Å. Atoms tagged 0 stayed where the potentials put them, and those tagged 2 moved as one body. The undoped stacks' and crystalline oxides' values were calculated beforehand in the DFT code, with the same PAW files. A threshold shift is the vacuum step of a blank, which is the same stack with a layer of HfO₂, less this stack's.", "check_against_measurements": "This method missed its check: for six elements, differences between mean shifts were 0.32 V off, where 0.25 was allowed and predicting no change gives 0.44. That supports a large change's direction, and not its size. The other quantities are unchecked. No measured shift was compared for Ba. No measured shift was compared for Th.", "limits": "There is no silicon channel, gate metal or fixed charge, and the layer was put at the interface by hand. The potentials have no explicit long-range electrostatics. PET-MAD's energies favour large dipoles more than r²SCAN's do, so it probably exaggerates differences between layers. The slab's free faces can set its gap. The melt's height is fixed by an assumed volume for each oxide, which the added thickness mostly repeats.", "note": "This is one small glass. Its step scatters from glass to glass by 0.6 to 1.2 V, depending on the layer, so only the mean of many is a prediction. A state's shares are as the DFT code divides it among the atoms, and another division would give other shares.", "zero_of_the_shifts": "The blank only adds HfO₂ to HfO₂, which should shift nothing, yet its vacuum step lies 0.26 ± 0.05 V from that of the stack with no layer, for an unknown cause. So the zero of these shifts is unsure by about that much, and those from the blank were mostly more negative than the measured ones.", "threshold_shift_of_all_cells_V": {"mean": -1.018, "standard_error": 0.074, "cells": 128, "mean_from_the_stack_with_no_layer": -0.753}, "r2SCAN": {"vacuum_step_hafnia_less_silica_eV": -1.179, "slab_gap_eV": 3.797, "highest_filled_state_shares": {"O": 0.9, "Si": 0.04, "Hf": 0.0, "Ba": 0.05, "Th": 0.0}, "lowest_empty_state_shares": {"O": 0.54, "Si": 0.03, "Hf": 0.08, "Ba": 0.08, "Th": 0.27}, "threshold_shift_V": -0.727, "largest_force_left_eV_per_angstrom": 0.106, "dopants": {"Ba": {"effective_coordination_number": 5.79, "oxygen_bond_angstrom": 2.776, "share_of_its_oxygens_on_Si": 0.61, "share_of_its_oxygens_on_Hf": 0.48}, "Th": {"effective_coordination_number": 5.28, "oxygen_bond_angstrom": 2.32, "share_of_its_oxygens_on_Si": 0.4, "share_of_its_oxygens_on_Hf": 0.55}}, "Si_O_Si_bridges": 41, "oxygens_on_one_Si": 14, "O_O_bonds": 0}, "structure_from_the_learned_potentials": {"cell_angstrom": [10.5, 10.5, 30.0], "elements": "O O O O O Si O Si O O O O Si O Si O Si O Si O O O O Si O Si Si Si O Si O O O Si O Si Si O Si Si O O Si O O Si O Si O O O O O O O Si Si O O O O Si O O O O O O Si O O Si O Hf O O O O Hf Hf O O Hf O O Hf O O Hf O Hf O O O O O Hf O Hf O O O O O O O Hf O O O Hf Hf Hf O O Hf O Hf Hf O O O Hf Hf Hf O O O O O O Hf Hf Hf O O Hf O O O O O O Hf O Ba O O Th Ba O Th O O O O O Ba O O O Th Th Ba", "tags": "00010111010101100110000000010110111000000010110111001100010111111011110112222121121122112121222212112222122121122112121222111122211211121111121211111111111111111111", "positions_angstrom": [[1.98, 3.914, 8.048], [7.871, 2.614, 8.166], [5.545, 5.747, 6.67], [4.6, 7.616, 10.141], [4.013, 0.08, 6.09], [1.503, 0.348, 12.272], [4.954, 4.143, 11.077], [8.803, 4.73, 12.001], [9.98, 6.447, 5.288], [8.104, 4.238, 13.456], [4.756, 4.007, 8.437], [5.735, 1.831, 9.896], [0.583, 4.335, 8.777], [6.315, 9.617, 10.382], [4.048, 4.294, 12.441], [0.914, 9.46, 9.027], [7.845, 2.907, 6.551], [10.366, 4.248, 12.329], [2.745, 0.992, 9.864], [8.814, 4.104, 6.029], [8.344, 1.584, 5.715], [6.611, 7.559, 8.347], [1.002, 4.284, 5.634], [5.262, 9.753, 6.706], [1.362, 9.98, 6.513], [8.335, 0.04, 6.238], [10.143, 5.045, 6.128], [8.959, 0.793, 12.242], [5.351, 8.254, 6.082], [3.758, 2.359, 17.799], [10.5, 0.707, 12.773], [2.798, 0.661, 8.341], [8.7, 6.295, 11.931], [5.42, 0.448, 10.713], [5.466, 0.829, 12.325], [9.176, 7.733, 5.926], [5.084, 4.227, 6.868], [10.095, 8.07, 7.223], [2.203, 3.553, 6.46], [0.196, 9.522, 7.578], [6.27, 3.27, 6.3], [4.989, 9.603, 8.293], [4.282, 1.435, 13.396], [9.394, 0.018, 7.493], [8.796, 1.4, 10.691], [4.731, 3.157, 9.808], [2.123, 1.965, 6.155], [1.174, 4.989, 11.728], [8.256, 9.851, 12.419], [2.731, 1.075, 13.081], [6.756, 10.362, 6.577], [8.835, 9.25, 5.309], [3.28, 2.511, 10.032], [4.452, 3.056, 13.445], [10.26, 2.956, 8.95], [2.582, 0.539, 6.742], [6.294, 7.138, 6.799], [3.854, 0.003, 10.58], [7.734, 7.048, 6.118], [3.843, 5.535, 18.349], [8.349, 3.91, 10.621], [8.475, 2.943, 14.413], [9.119, 1.106, 17.14], [1.403, 6.499, 12.238], [1.433, 0.949, 10.768], [10.331, 5.324, 7.731], [1.735, 9.255, 12.289], [0.901, 5.154, 10.12], [8.767, 2.674, 9.6], [3.638, 3.044, 19.285], [3.7, 4.014, 6.051], [5.63, 8.508, 9.307], [5.227, 2.624, 17.159], [1.819, 7.335, 23.184], [5.316, 0.652, 24.712], [0.068, 0.965, 22.886], [5.316, 3.459, 24.65], [7.414, 10.226, 18.678], [8.82, 2.085, 23.18], [10.424, 9.682, 16.863], [6.025, 7.846, 15.745], [1.816, 0.652, 24.707], [9.079, 0.924, 19.314], [8.958, 2.177, 21.037], [5.32, 8.712, 24.658], [5.32, 7.336, 23.189], [1.731, 7.595, 20.996], [10.124, 7.178, 19.054], [3.57, 10.001, 24.284], [1.066, 8.063, 16.536], [0.07, 10.003, 24.282], [8.821, 10.015, 20.81], [3.568, 0.966, 22.892], [8.819, 5.9, 24.71], [5.314, 5.898, 24.712], [7.073, 8.744, 22.707], [7.234, 8.437, 17.175], [0.068, 6.218, 22.89], [6.934, 9.19, 20.546], [5.393, 2.415, 21.06], [1.817, 5.899, 24.705], [3.568, 6.219, 22.89], [1.815, 3.459, 24.645], [7.068, 6.22, 22.897], [4.724, 8.698, 13.353], [3.562, 3.489, 22.695], [0.066, 4.748, 24.274], [4.264, 5.728, 13.121], [0.068, 8.739, 22.704], [8.684, 7.492, 21.052], [0.345, 3.534, 20.538], [3.565, 4.749, 24.276], [5.317, 2.084, 23.183], [5.04, 7.291, 21.071], [5.087, 10.076, 20.559], [7.07, 10.002, 24.288], [10.457, 9.875, 18.864], [1.817, 2.084, 23.176], [8.242, 6.25, 19.358], [1.822, 8.71, 24.653], [8.817, 3.46, 24.648], [0.064, 3.49, 22.691], [0.505, 2.597, 16.809], [3.598, 1.224, 20.405], [10.414, 8.598, 20.53], [6.456, 5.019, 19.875], [7.067, 3.493, 22.697], [7.069, 0.97, 22.898], [8.82, 8.711, 24.662], [1.682, 4.931, 20.117], [2.543, 2.778, 16.842], [7.067, 4.75, 24.281], [7.241, 3.337, 20.575], [3.51, 8.619, 20.473], [7.496, 2.314, 18.889], [8.823, 0.653, 24.709], [7.009, 1.538, 17.08], [6.855, 7.802, 19.129], [3.124, 8.138, 18.603], [8.832, 8.762, 16.025], [7.94, 6.371, 17.34], [3.577, 8.742, 22.702], [0.096, 2.413, 18.847], [8.82, 7.338, 23.19], [2.473, 4.097, 12.062], [9.978, 8.209, 10.758], [3.709, 0.813, 18.358], [9.03, 4.592, 20.208], [4.131, 4.97, 20.401], [3.391, 9.625, 16.39], [1.859, 2.252, 21.105], [1.671, 6.362, 18.198], [4.804, 0.696, 14.703], [8.22, 1.663, 13.43], [1.072, 0.617, 16.234], [7.368, 2.887, 15.604], [2.338, 10.218, 20.586], [9.726, 6.147, 15.292], [6.572, 10.286, 16.262], [0.584, 4.725, 17.037], [9.917, 3.103, 15.12], [3.395, 7.67, 12.018], [6.493, 9.647, 14.063], [5.53, 5.126, 16.063]]}, "structure_after_r2SCAN": {"cell_angstrom": [10.5, 10.5, 30.0], "elements": "O O O O O Si O Si O O O O Si O Si O Si O Si O O O O Si O Si Si Si O Si O O O Si O Si Si O Si Si O O Si O O Si O Si O O O O O O O Si Si O O O O Si O O O O O O Si O O Si O Hf O O O O Hf Hf O O Hf O O Hf O O Hf O Hf O O O O O Hf O Hf O O O O O O O Hf O O O Hf Hf Hf O O Hf O Hf Hf O O O Hf Hf Hf O O O O O O Hf Hf Hf O O Hf O O O O O O Hf O Ba O O Th Ba O Th O O O O O Ba O O O Th Th Ba", "tags": "00010111010101100110000000010110111000000010110111001100010111111011110112222121121122112121222212112222122121122112121222111122211211121111121211111111111111111111", "positions_angstrom": [[1.98, 3.914, 8.048], [7.871, 2.614, 8.166], [5.545, 5.747, 6.67], [4.6, 7.617, 10.123], [4.013, 0.08, 6.09], [1.487, 0.458, 12.304], [4.917, 4.173, 11.036], [8.722, 4.842, 11.836], [9.98, 6.447, 5.288], [7.998, 4.347, 13.25], [4.756, 4.007, 8.437], [5.688, 1.823, 9.791], [0.583, 4.335, 8.777], [6.294, 9.635, 10.385], [4.008, 4.4, 12.38], [0.914, 9.46, 9.027], [7.845, 2.907, 6.551], [10.277, 4.357, 12.2], [2.715, 0.986, 9.864], [8.814, 4.104, 6.029], [8.344, 1.584, 5.715], [6.611, 7.559, 8.347], [1.002, 4.284, 5.634], [5.262, 9.753, 6.706], [1.362, 9.98, 6.513], [8.335, 0.04, 6.238], [10.143, 5.045, 6.128], [8.992, 0.889, 12.181], [5.351, 8.254, 6.082], [3.808, 2.454, 17.391], [10.506, 0.917, 12.784], [2.798, 0.661, 8.341], [8.619, 6.406, 11.764], [5.378, 0.471, 10.651], [5.444, 0.967, 12.217], [9.176, 7.733, 5.926], [5.084, 4.227, 6.868], [10.095, 8.07, 7.223], [2.203, 3.553, 6.46], [0.196, 9.522, 7.578], [6.27, 3.27, 6.3], [4.989, 9.603, 8.293], [4.31, 1.576, 13.334], [9.394, 0.018, 7.493], [8.803, 1.457, 10.635], [4.698, 3.158, 9.793], [2.123, 1.965, 6.155], [1.126, 5.075, 11.683], [8.366, 9.912, 12.315], [2.761, 1.198, 13.018], [6.756, 10.362, 6.577], [8.835, 9.25, 5.309], [3.254, 2.501, 10.061], [4.444, 3.199, 13.408], [10.26, 2.956, 8.95], [2.582, 0.539, 6.742], [6.294, 7.138, 6.799], [3.82, -0.028, 10.563], [7.734, 7.048, 6.118], [3.905, 5.62, 17.913], [8.293, 3.99, 10.487], [8.45, 3.078, 14.199], [9.175, 1.187, 16.748], [1.301, 6.581, 12.227], [1.399, 0.937, 10.754], [10.331, 5.324, 7.731], [1.651, 9.359, 12.397], [0.93, 5.214, 10.07], [8.757, 2.713, 9.562], [3.627, 3.134, 18.87], [3.7, 4.014, 6.051], [5.632, 8.506, 9.304], [5.296, 2.768, 16.847], [1.898, 7.458, 22.756], [5.396, 0.775, 24.284], [0.148, 1.089, 22.457], [5.395, 3.582, 24.222], [7.48, 10.34, 18.32], [8.899, 2.208, 22.751], [10.46, 9.818, 16.418], [6.103, 7.918, 15.408], [1.896, 0.776, 24.279], [9.183, 1.03, 18.909], [9.051, 2.292, 20.624], [5.4, 8.836, 24.23], [5.399, 7.459, 22.76], [1.817, 7.718, 20.579], [10.211, 7.269, 18.654], [3.649, 10.124, 23.855], [1.111, 8.17, 16.127], [0.15, 10.126, 23.853], [8.932, 10.129, 20.408], [3.648, 1.09, 22.464], [8.898, 6.023, 24.281], [5.393, 6.022, 24.284], [7.152, 8.867, 22.279], [7.33, 8.505, 16.812], [0.148, 6.342, 22.462], [7.028, 9.314, 20.138], [5.47, 2.552, 20.626], [1.896, 6.022, 24.277], [3.648, 6.342, 22.461], [1.894, 3.583, 24.216], [7.147, 6.343, 22.468], [4.574, 8.865, 13.26], [3.641, 3.612, 22.266], [0.145, 4.872, 23.846], [4.219, 5.857, 13.012], [0.148, 8.863, 22.276], [8.764, 7.608, 20.637], [0.443, 3.657, 20.117], [3.644, 4.872, 23.848], [5.397, 2.208, 22.755], [5.106, 7.385, 20.646], [5.169, 10.187, 20.159], [7.149, 10.125, 23.86], [10.536, 9.963, 18.424], [1.897, 2.207, 22.748], [8.327, 6.352, 18.964], [1.901, 8.834, 24.225], [8.896, 3.584, 24.22], [0.143, 3.613, 22.263], [0.582, 2.714, 16.41], [3.67, 1.337, 19.992], [10.5, 8.707, 20.102], [6.544, 5.116, 19.426], [7.146, 3.616, 22.269], [7.148, 1.093, 22.47], [8.9, 8.835, 24.233], [1.764, 5.06, 19.686], [2.619, 2.85, 16.399], [7.146, 4.873, 23.852], [7.343, 3.455, 20.159], [3.59, 8.738, 20.06], [7.592, 2.4, 18.512], [8.903, 0.776, 24.281], [7.02, 1.62, 16.761], [6.942, 7.9, 18.751], [3.214, 8.234, 18.195], [8.886, 8.855, 15.584], [8.061, 6.482, 16.952], [3.656, 8.866, 22.274], [0.186, 2.524, 18.433], [8.899, 7.462, 22.761], [2.423, 4.194, 12.049], [9.939, 8.306, 10.724], [3.803, 0.905, 17.94], [9.114, 4.693, 19.803], [4.216, 5.069, 19.959], [3.404, 9.68, 16.018], [1.924, 2.369, 20.692], [1.742, 6.481, 17.774], [4.897, 0.847, 14.606], [8.152, 1.75, 13.29], [1.125, 0.73, 15.798], [7.398, 3.067, 15.414], [2.414, 10.335, 20.152], [9.856, 6.298, 14.872], [6.703, 10.343, 15.937], [0.702, 4.832, 16.621], [9.931, 3.25, 14.793], [3.31, 7.798, 11.941], [6.505, 9.686, 13.827], [5.61, 5.211, 15.759]]}, "run_times": ["melt and quench of 2 cells with the learned potential PET-MAD, 64 runs (164 atoms): 2,105 to 6,146 s each on 4 vCPUs (AMD EPYC, Intel Xeon).", "r²SCAN relaxation, 128 runs (164 atoms): 163 to 2,644 s each on 16 vCPUs (AMD EPYC, Intel Xeon).", "HSE06 single point, 4 runs (164 atoms): 470 to 730 s each on 16 vCPUs (AMD EPYC, Intel Xeon)."]}